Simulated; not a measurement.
{"formula": "C32H28F6N8O4Zn", "space_group": "P-1", "property": "point defect", "of": {"defect": "F vacancy", "site": ["F", "2i", 0.4954, 0.999, 0.662]}, "method": {"name": "DD-RSH-CAM supercell at one k-point, with the atoms held where r²SCAN+rVV10 left them after a search in PBEsol, and corrected for its size", "program": "VASP 6.6.1, with our DFT code for the band gap and the permittivities, and pydefect 0.10.1 for the correction", "known_error": "Seven anion vacancies' levels were 0.2 eV from measured ones on average."}, "notes": ["Only the nearest neighbours are listed, so longer bonds may be left out.", "In our tests on nine oxides of Zn, Cd or main-group metals, DD-RSH-CAM's gap was always wider than the measured one, by 0.7 eV on average. So this gap may be too wide, and levels may lie nearer one edge or both than is given.", "The remaining notes are on the crystal's structure and ground state.", "The gap in r²SCAN+rVV10 is typically 20 to 30% too narrow, by our tests."], "caution": "Some of these results are doubtful; see the notes after them.", "values": {"host_band_gap_eV": 7.2, "stable_charges": [1, 0, -1], "transition_levels": [{"charges": "+1/0", "above_valence_band_eV": 1.94, "below_conduction_band_eV": 5.26}, {"charges": "0/-1", "above_valence_band_eV": 5.03, "below_conduction_band_eV": 2.17}]}, "structure": {"cell": {"a": 8.549, "b": 9.189, "c": 11.257, "alpha": 83.12, "beta": 69.02, "gamma": 68.01}, "sites": [["Zn", "1a", 0, 0, 0], ["C", "2i", 0.0108, 0.3094, 0.3957], ["C", "2i", 0.018, 0.184, 0.2063], ["C", "2i", 0.0958, 0.6302, 0.0623], ["C", "2i", 0.1036, 0.9067, 0.608], ["C", "2i", 0.1063, 0.9844, 0.703], ["C", "2i", 0.1611, 0.5715, 0.5238], ["C", "2i", 0.2204, 0.5133, 0.103], ["C", "2i", 0.2278, 0.5923, 0.3933], ["C", "2i", 0.2574, 0.4424, 0.58], ["C", "2i", 0.2694, 0.7339, 0.0894], ["C", "2i", 0.3583, 0.0917, 0.8795], ["C", "2i", 0.3898, 0.4853, 0.3182], ["C", "2i", 0.4188, 0.3354, 0.5053], ["C", "2i", 0.4676, 0.5081, 0.1774], ["C", "2i", 0.4843, 0.3565, 0.3749], ["C", "2i", 0.4674, 0.9915, 0.2329], ["O", "2i", 0.2606, 0.0107, 0.9149], ["O", "2i", 0.3383, 0.2202, 0.9177], ["N", "2i", 0.0232, 0.8004, 0.6673], ["N", "2i", 0.0306, 0.9262, 0.8184], ["N", "2i", 0.1283, 0.7673, 0.0537], ["N", "2i", 0.3292, 0.5814, 0.12], ["H", "2i", -0.0159, 0.6263, 0.0408], ["H", "2i", 0.0897, 0.3663, 0.3213], ["H", "2i", 0.0926, 0.2423, 0.4532], ["H", "2i", 0.0885, 0.2484, 0.1352], ["H", "2i", 0.1535, 0.914, 0.5058], ["H", "2i", 0.1597, 0.0755, 0.6963], ["H", "2i", 0.1518, 0.6929, 0.35], ["H", "2i", 0.2058, 0.4259, 0.682], ["H", "2i", 0.2498, 0.3889, 0.1131], ["H", "2i", 0.3329, 0.814, 0.0929], ["H", "2i", 0.3913, 0.7288, 0.6836], ["H", "2i", 0.444, 0.6053, 0.8694], ["H", "2i", 0.4936, 0.2346, 0.5482], ["H", "2i", 0.4539, 0.4159, 0.8416], ["F", "2i", 0.3475, 0.9185, 0.2678], ["F", "2i", 0.3829, 0.1398, 0.2031], ["F", "2i", 0.4954, 0.999, 0.662]], "relaxed_in": "r²SCAN+rVV10", "starting_structure": "a measured one from the Crystallography Open Database"}, "ground_state": {"method": "r²SCAN+rVV10", "program": "our DFT code", "energy_above_hull_meV_per_atom": 280, "magnetic_order": "none"}, "notes_on_the_results": {"notes": ["Charges from +3 to −1 were calculated, in a supercell of 79 atoms whose images lie 8.5 Å apart. There, at one mean-value k-point, away from Γ, VASP relaxed eleven defect structures with PBEsol, and then, with r²SCAN+rVV10, the best at each charge that the defect held. A relaxation stops, often at its first step in the second functional, once it is predicted to gain under 4 meV more in the first or 8 meV in the second, and that gain is counted. One that runs out of steps may have up to 50 meV left. The size correction (after Kumagai and Oba) uses a static permittivity of 3.3 to 3.6 by axis. Of three sites it is on the one that is lowest at a charge of +1, by 0.06 and 0.13 eV in PBEsol. Its other charges were started only there, and on another site its levels may differ.", "VASP then ran DD-RSH-CAM on three of the defect's structures and on the perfect cell, with the atoms held. Those are the states that were stable in r²SCAN or might become so, and the hybrid hasn't tested any other charge. The valence-band top is the perfect cell's highest level, moved by r²SCAN's step from its k-point to the true top, and the gap of 7.2 eV is DD-RSH-CAM's by our DFT code. DD-RSH-CAM's share of exact exchange falls from 100% at short range to 39% at long range, which is the inverse of the crystal's electronic permittivity, and is half way between at 0.4 Å.", "As the Fermi level rises through the gap, the defect's charge goes from +1 to 0, then −1. (+1/0) lies 1.94 eV above the valence-band top and 5.26 eV below the conduction-band bottom. (0/−1) lies 5.03 eV above the valence-band top and 2.17 eV below the conduction-band bottom.", "Counting from the valence-band top, the study from r²SCAN+rVV10's energies, in HSE06's gap of 5.3 eV, has (+1/0) at 0.93 eV; (0/−1) at 3.76 eV. That puts (+1/0) 4.34 eV and (0/−1) 1.51 eV below HSE06's conduction-band bottom.", "At a charge of +1, one F atom nearby moves 1.5 Å, to lie between two empty sites, and then has 1 C at 1.33 Å, and one C and one O have formed a bond of 1.46 Å. At a charge of 0, with one unpaired electron and 66% of the atoms' spin on one C, its nearest C (at first 1.35 Å away) moves about 0.05 Å inwards. At a charge of −1, its nearest C (at first 1.35 Å away) moves about 0.15 Å inwards.", "At a charge of +1, DD-RSH-CAM leaves a force of 1.9 eV/Å, net of any in the perfect cell, on an atom, so that state might gain up to some tenths of an eV by relaxing."]}, "run_times": {"this_property": ["Our DFT code, r²SCAN DFPT permittivity and Born charges with their ground state (79 atoms, 18 k-points, further k-points of its own for the field's response): 69 s on 16 vCPUs (Intel Xeon).", "Our DFT code, RPA@r²SCAN dielectric matrix at one q-point with its ground state (79 atoms, 1 k-point, 3,193 empty bands, 100 eV screening cutoff): 4.1 min on 16 vCPUs (Intel Xeon).", "Our DFT code, DD-RSH-CAM single point (79 atoms, 12 k-points): 6.3 min on 32 vCPUs (Intel Xeon).", "Our DFT code, DD-RSH-CAM's screened stand-in single point with band energies (79 atoms, 12 k-points, bands at 2 k-points): 6.7 min on 32 vCPUs (Intel Xeon).", "Our DFT code, r²SCAN single point, 2 runs (79 atoms): 7 s (18 k-points) and 25 s (60 k-points) on 16 vCPUs (AMD EPYC).", "Our DFT code, r²SCAN single point with band energies, 4 runs (79 atoms): from 15 s (18 k-points, bands at 15 k-points) to 44 s (36 k-points, bands at 4 k-points) on 16 vCPUs, summing to 2.2 min.", "Our DFT code, HSE06 single point with band energies (79 atoms, 12 k-points, bands at 2 k-points): 5.1 min on 32 vCPUs (Intel Xeon).", "Our DFT code, r²SCAN DFPT Γ-point phonons, permittivity and Born charges with their ground state (79 atoms, 18 k-points, further k-points of its own for the field's response): 3.1 min on 16 vCPUs (AMD EPYC).", "pydefect, finite-size charge corrections, 12 runs: 2 to 3 s each on 4 vCPUs, summing to 30 s.", "Its runs, timed or not, include those on the perfect crystal, and the semilocal search for the defect's structures."]}}